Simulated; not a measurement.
{"formula": "Rb2MnSnS4", "space_group": "I-4", "property": "Bader charges", "method": {"name": "r²SCAN+rVV10, with Bader's analysis of the density", "program": "our DFT code", "known_error": "In our tests on over 100 crystals, our DFT code's and VASP's mean charges of an element differed by 0.01 e in the median, and by about 0.3 e at most, in perchlorates, where our DFT code's match a calculation with all the electrons."}, "notes": ["A Bader charge is not an oxidation state: in a salt it's usually smaller, and in an alloy it also counts how the atoms share the space.", "Our own script averages the atoms' charges, and gives any maximum of the density on a bond between two like atoms of a non-metal or metalloid to those atoms.", "The values leave out spin–orbit coupling.", "The remaining notes are on the crystal's structure and ground state.", "Without a U, the gap in r²SCAN+rVV10 of a compound with moments on an open d shell can be several times too narrow.", "r²SCAN+rVV10 can choose the wrong magnetic order, or give one to a crystal that really has none."], "values": {"mean_charges_e": {"Rb": 0.82, "Mn": 1.21, "Sn": 1.56, "S": -1.11}, "mean_basin_volumes_Å3": {"Rb": 28.2, "Mn": 15.1, "Sn": 18.8, "S": 34.3}}, "structure": {"cell": {"a": 7.343, "c": 8.434}, "sites": [["Rb", "2a", 0, 0, 0], ["Rb", "2c", 0, 0.5, 0.25], ["Mn", "2b", 0, 0, 0.5], ["Sn", "2d", 0, 0.5, 0.75], ["S", "8g", 0.1534, 0.2602, 0.6086]], "relaxed_in": "r²SCAN+rVV10", "starting_structure": "a calculated one from the Alexandria database"}, "ground_state": {"method": "r²SCAN+rVV10", "program": "our DFT code", "energy_above_hull_meV_per_atom": 21, "magnetic_order": "antiferromagnetic"}, "run_times": {"this_property": ["Our DFT code, r²SCAN+rVV10 single point with Bader charges (16 atoms, 96 k-points, spin-polarised): 31 s on 16 vCPUs (Intel Xeon)."]}}